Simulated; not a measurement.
{"formula": "CsCd(NO2)3", "space_group": "R3", "property": "refractive index and optical absorption", "method": {"name": "r²SCAN by independent particles, moved to HSE06's gap, without excitons, local fields, phonons or spin–orbit coupling", "program": "dft", "known_error": "In our tests on 54 crystals with direct gaps over 1.2 eV, it missed the refractive index measured below the gap by 3% on average, while Abbe numbers were about a quarter too high, and absorption near the edge was often only half the measured."}, "notes": ["The nitrite ion also absorbs light near 3.5 eV, by an excitation within the ion, which a band gap leaves out (in water at 354 nm: Holliman et al., 2017, Sci. Rep. 7, 11105).", "Coordinates of k are in the reciprocal axes of the conventional cell.", "The remaining notes are on the crystal's structure and ground state.", "The gap in r²SCAN is typically 20 to 30% too narrow, by our tests."], "caution": "The crystal's structure or ground state is in some doubt; see the notes after the results.", "structure": {"cell": {"a": 7.731, "c": 9.396}, "sites": [["Cs", "3a", 0, 0, 0], ["Cd", "3a", 0, 0, 0.4632], ["N", "9b", 0.1776, 0.3869, 0.3056], ["O", "9b", 0.0098, 0.2348, 0.2854], ["O", "9b", 0.1042, 0.7253, 0.4077]], "relaxed_in": "r²SCAN", "starting_structure": "a measured one from the Crystallography Open Database"}, "values": {"refractive_index_at_long_wavelengths": 1.72, "electronic_permittivity": 2.95, "refractive_index_at_589_nm": 1.75, "refractive_index_at_589_nm_by_polarisation": {"across c": 1.75, "along c": 1.74}, "birefringence_at_long_wavelengths": 0.011, "birefringence_at_589_nm": 0.01, "abbe_number": 32, "onset_of_direct_absorption_at_1_per_μm_eV": 4.33, "onset_above_band_gap_eV": 0.07, "onset_of_direct_absorption_at_10_per_μm_eV": 5.15, "direct_absorption_at_589_nm_per_μm": 0, "efficiency_of_an_ideal_solar_cell_0.5_μm_thick_by_direct_absorption_percent": 0.0}, "ground_state": {"method": "r²SCAN", "program": "dft", "energy_above_hull_meV_per_atom": 101, "magnetic_order": "none"}, "notes_on_the_results": {"notes": ["Every transition is moved up by 1.46 eV, which makes the least direct gap 4.28 eV, as in HSE06. The band gap in HSE06 is 4.26 eV, and without phonons nothing is absorbed between the two.", "The transition across r²SCAN's least direct gap, at the zone-boundary point k = (0.5, 0, 0.5), is weak: its Kane energy 2|p|²/m is 0.04 eV, as a mean over polarisations (0.00 across c and 0.11 along c). The first transition at that point whose mean Kane energy is 1 eV or more lies 2.37 eV higher.", "Some polarisation reaches 1 per μm at 4.29 eV, and at 4.38 eV all of them do, a spread of 0.10 eV. By axis, it is first reached at 4.38 eV across c and 4.29 eV along c.", "Up to 11 eV, the mean ε₂, smoothed, has peaks of 0.68 at 5.2 eV, 0.87 at 6.0 eV, 11 at 6.8 eV and 0.64 at 8.1 eV.", "The onsets share the error of HSE06's gap. In our tests on crystals other than halides to which it gave 4 to 6 eV, HSE06 missed 14 measured band gaps by 0.4 eV on average, nearly always too narrow, and 28 edges of absorption by as much, either way.", "The remaining notes are on the crystal's structure and ground state.", "Learned potentials relaxed some other structures of this formula and put them higher, and DFT didn't calculate them, so one may still be lower."]}, "run_times": {"this_property": ["HSE06 single point with band energies (11 atoms, 54 k-points, bands at 4 k-points): 23 s on 16 vCPUs (AMD EPYC).", "r²SCAN single point with independent-particle optics, 2 runs (11 atoms, 108 k-points): 14 s (1 k-point for the optics, 19 empty bands) and 8.2 min (35 empty bands) on 4 vCPUs (AMD EPYC).", "Together these used 40 vCPU-minutes."]}}